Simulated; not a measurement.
{"material": "amorphous SiO₂/largely crystalline HfO₂ with an oxide layer of 50% Gd and 50% Tm", "family": "dipole layers between amorphous silica and largely crystalline hafnia", "design": {"dopant": "Tm", "codopant": "Gd", "share": 50}, "added_cations_1e14_per_cm2": {"Gd": 3.63, "Tm": 3.63}, "method": "Learned potentials made this structure. NEP89 quenched the two films, and PET-MAD relaxed them, and then, with every mass set to 25 u, melted the middle of the stack at 5000 K, held it at 3200 K for 4.5 ps, cooled it to 1400 K in 9 ps and then to 100 K, and relaxed it. r²SCAN in VASP at 420 eV (PAW, Γ point, dipole correction) then relaxed it for up to 12 steps, towards 0.12 eV/Å. Atoms tagged 0 stayed where the potentials put them, and those tagged 2 moved as one body. A threshold shift is the vacuum step of a blank, which is the same stack with a layer of HfO₂, less this stack's. The learned potential is poor for open 4f shells, so it melted Y in place of Gd, and only the DFT relaxation tells the two apart. There Gd is trivalent, with its 4f electrons held in the core, so their levels are left out of the gap. The learned potential is poor for open 4f shells, so it melted Lu in place of Tm, and only the DFT relaxation tells the two apart. There Tm is trivalent, with its 4f electrons held in the core, so their levels are left out of the gap. Our DFT code has no PAW file of Eu, Gd or Yb with 4f in the core, so VASP calculated these cells. The undoped ones are our DFT code's.", "check_against_measurements": "This method missed its check: for six elements, differences between mean shifts were 0.32 V off, where 0.25 was allowed and predicting no change gives 0.44. That supports a large change's direction, and not its size. The other quantities are unchecked. Measured with Gd alone, in other stacks: about −0.35 V from a cap of unknown dose, though +0.11 V without the gate's silicon overlayer (Caraveo-Frescas et al., Applied Physics Letters, 2012). No measured shift was compared for Tm.", "limits": "There is no silicon channel, gate metal or fixed charge, and the layer was put at the interface by hand. The potentials have no explicit long-range electrostatics. PET-MAD's energies favour large dipoles more than r²SCAN's do, so it probably exaggerates differences between layers. The slab's free faces can set its gap. The melt's height is fixed by an assumed volume for each oxide, which the added thickness mostly repeats.", "note": "This is one small glass. Its step scatters from glass to glass by 0.6 to 1.2 V, depending on the layer, so only the mean of many is a prediction. A state's shares are of its weight inside VASP's PAW spheres, and another division would give other shares.", "caution": "Some of these results are doubtful; see the notes after them.", "zero_of_the_shifts": "The blank only adds HfO₂ to HfO₂, which should shift nothing, yet its vacuum step lies 0.26 ± 0.05 V from that of the stack with no layer, for an unknown cause. So the zero of these shifts is unsure by about that much, and those from the blank were mostly more negative than the measured ones.", "threshold_shift_of_all_cells_V": {"mean": -0.281, "standard_error": 0.082, "cells": 128, "mean_from_the_stack_with_no_layer": -0.016}, "r2SCAN": {"vacuum_step_hafnia_less_silica_eV": -1.517, "slab_gap_eV": 3.973, "highest_filled_state_shares": {"O": 0.94, "Si": 0.0, "Hf": 0.0, "Gd": 0.02, "Tm": 0.03}, "lowest_empty_state_shares": {"O": 0.21, "Si": 0.02, "Hf": 0.46, "Gd": 0.12, "Tm": 0.19}, "threshold_shift_V": 0.346, "largest_force_left_eV_per_angstrom": 0.311, "dopants": {"Gd": {"effective_coordination_number": 4.6, "oxygen_bond_angstrom": 2.231, "share_of_its_oxygens_on_Si": 0.5, "share_of_its_oxygens_on_Hf": 0.5}, "Tm": {"effective_coordination_number": 5.63, "oxygen_bond_angstrom": 2.254, "share_of_its_oxygens_on_Si": 0.71, "share_of_its_oxygens_on_Hf": 0.38}}, "Si_O_Si_bridges": 39, "oxygens_on_one_Si": 18, "O_O_bonds": 0}, "structure_from_the_learned_potentials": {"cell_angstrom": [10.5, 10.5, 29.0], "elements": "O O O O O Si Si O O O O O O O Si O O Si O O O Si Si Si Si O O Si O O O Si O Si O O O O O O O Si O O O Si O Si O O Si Si O O Si O Si O O Si Si O O O Si O Si O O Si O Si Hf Hf Hf Hf Hf O O O O Hf O O Hf O Hf Hf Hf O O O O Hf O Hf O O O O O O O O O O O O O O O Hf Hf O Hf O Hf O O O Hf O Hf O O O O Hf O Hf O Hf Hf Hf O O O O O O O O O Hf Gd O Tm O Gd O O O Tm O Tm O O O Tm O O O Gd Gd", "tags": "11101111001111100001111010001011000001101101100001000001001011000110000121212121212221212211122211122221221121121221221211112211111121221221221111111111111111111111", "positions_angstrom": [[3.099, 8.711, 13.051], [4.558, 5.009, 10.682], [2.097, 4.612, 10.103], [6.349, 4.383, 5.772], [6.925, 9.051, 9.108], [3.371, 7.619, 11.872], [3.097, 4.757, 11.38], [4.72, 10.399, 11.42], [3.03, 7.819, 6.125], [0.044, 4.913, 8.503], [10.239, 0.372, 9.848], [6.8, 3.746, 14.338], [8.126, 0.575, 11.502], [0.076, 7.312, 12.605], [3.009, 0.431, 16.677], [4.617, 9.996, 6.293], [5.6, 1.878, 5.779], [1.66, 4.864, 8.559], [2.139, 3.711, 7.527], [2.471, 8.021, 10.596], [8.053, 8.093, 12.004], [8.38, 3.449, 14.085], [2.471, 9.062, 9.365], [7.954, 4.515, 6.037], [5.773, 6.128, 10.86], [3.749, 8.804, 8.474], [10.024, 2.492, 7.458], [2.183, 3.877, 5.906], [6.432, 2.796, 10.132], [4.959, 3.397, 7.852], [10.257, 9.678, 12.166], [9.803, 3.285, 11.556], [3.728, 3.622, 5.476], [8.817, 10.15, 6.173], [9.662, 0.844, 5.441], [1.021, 2.878, 5.311], [1.15, 9.013, 8.471], [8.672, 2.037, 14.873], [6.386, 6.516, 9.416], [2.187, 6.271, 7.964], [0.399, 4.152, 12.373], [3.49, 0.844, 10.88], [5.723, 0.973, 8.251], [9.747, 8.33, 10.014], [2.481, 0.057, 9.941], [6.803, 7.678, 8.324], [1.872, 5.429, 5.498], [10.202, 9.527, 8.955], [5.679, 7.827, 7.155], [2.758, 1.021, 12.338], [5.149, 3.364, 6.224], [10.038, 2.383, 5.83], [9.385, 9.998, 7.674], [8.171, 4.303, 7.652], [5.798, 0.552, 6.669], [4.006, 2.11, 10.032], [9.48, 3.697, 8.4], [8.848, 3.365, 5.291], [10.481, 1.819, 11.923], [4.233, 8.568, 6.96], [9.588, 8.184, 11.651], [9.38, 3.317, 10.002], [7.244, 10.468, 6.29], [8.555, 5.945, 5.52], [9.135, 7.288, 6.24], [2.79, 6.136, 12.289], [5.348, 2.358, 9.06], [8.223, 7.359, 7.598], [0.26, 7.228, 6.417], [1.817, 6.752, 6.453], [8.934, 8.699, 5.438], [9.691, 0.501, 11.356], [0.936, 1.53, 23.273], [4.429, 4.918, 19.454], [3.531, 3.28, 22.188], [10.443, 8.881, 19.566], [8.779, 6.78, 22.165], [3.753, 3.138, 20.041], [2.414, 5.028, 21.893], [9.52, 6.926, 19.853], [7.66, 5.03, 21.88], [1.913, 7.494, 17.076], [4.902, 3.284, 23.662], [7.344, 10.274, 23.698], [6.196, 1.528, 23.284], [8.805, 10.128, 20.126], [3.532, 6.781, 22.186], [7.45, 3.07, 18.641], [8.777, 10.279, 22.164], [2.088, 3.277, 23.709], [9.436, 9.278, 17.806], [3.28, 3.587, 12.45], [1.798, 8.206, 18.908], [6.196, 5.029, 23.282], [10.146, 3.279, 23.64], [0.94, 5.027, 23.275], [0.88, 0.152, 19.56], [5.313, 9.396, 14.668], [9.145, 4.737, 14.716], [4.941, 1.536, 21.703], [4.942, 8.53, 21.701], [7.345, 6.78, 23.696], [2.087, 6.78, 23.702], [3.635, 10.261, 20.063], [7.66, 8.529, 21.877], [10.188, 1.533, 21.683], [8.724, 4.615, 17.853], [3.827, 6.752, 20.016], [10.189, 8.534, 21.685], [3.896, 7.701, 17.24], [0.652, 0.554, 14.427], [6.198, 8.527, 23.28], [5.709, 8.689, 16.458], [7.344, 3.281, 23.698], [0.94, 8.531, 23.273], [8.993, 3.332, 20.043], [3.529, 10.283, 22.185], [4.9, 10.283, 23.657], [6.644, 7.063, 16.168], [2.086, 10.28, 23.706], [4.106, 8.527, 19.2], [1.003, 3.627, 19.251], [4.302, 0.094, 13.513], [6.3, 1.317, 19.048], [10.147, 6.781, 23.639], [4.9, 6.781, 23.661], [4.292, 10.26, 17.48], [4.332, 1.394, 19.255], [3.066, 1.834, 17.61], [1.826, 3.747, 17.249], [6.066, 8.804, 18.644], [10.053, 5.113, 19.277], [8.778, 3.28, 22.165], [10.472, 1.841, 19.378], [2.413, 1.532, 21.89], [10.189, 5.028, 21.687], [6.28, 4.606, 19.111], [2.416, 8.533, 21.892], [4.939, 5.034, 21.702], [0.936, 5.725, 17.645], [10.144, 10.285, 23.639], [7.66, 1.529, 21.887], [1.577, 3.904, 15.216], [7.651, 10.17, 18.518], [7.357, 5.114, 16.175], [6.681, 5.4, 11.923], [1.627, 2.372, 13.566], [8.425, 3.326, 12.448], [10.041, 0.569, 16.292], [8.767, 1.444, 18.165], [7.135, 10.286, 16.51], [5.637, 1.532, 13.448], [1.112, 9.088, 13.795], [6.592, 3.091, 16.854], [5.972, 3.407, 12.081], [3.535, 4.661, 17.719], [1.128, 7.457, 15.218], [0.565, 2.078, 17.322], [6.601, 1.616, 15.37], [3.341, 0.937, 15.139], [1.81, 9.813, 16.595], [4.97, 7.497, 11.466], [0.567, 5.625, 14.019], [6.726, 9.512, 11.086]]}, "structure_after_r2SCAN": {"cell_angstrom": [10.5, 10.5, 29.0], "elements": "O O O O O Si Si O O O O O O O Si O O Si O O O Si Si Si Si O O Si O O O Si O Si O O O O O O O Si O O O Si O Si O O Si Si O O Si O Si O O Si Si O O O Si O Si O O Si O Si Hf Hf Hf Hf Hf O O O O Hf O O Hf O Hf Hf Hf O O O O Hf O Hf O O O O O O O O O O O O O O O Hf Hf O Hf O Hf O O O Hf O Hf O O O O Hf O Hf O Hf Hf Hf O O O O O O O O O Hf Gd O Tm O Gd O O O Tm O Tm O O O Tm O O O Gd Gd", "tags": "11101111001111100001111010001011000001101101100001000001001011000110000121212121212221212211122211122221221121121221221211112211111121221221221111111111111111111111", "positions_angstrom": [[3.094, 8.85, 13.1], [4.493, 5.184, 10.586], [2.057, 4.631, 10.109], [6.349, 4.383, 5.772], [6.93, 9.07, 9.086], [3.328, 7.808, 11.862], [3.065, 4.922, 11.345], [4.567, 10.411, 11.259], [3.03, 7.819, 6.125], [0.044, 4.913, 8.503], [10.338, 0.399, 9.812], [6.573, 3.834, 14.109], [8.215, 0.719, 11.398], [0.045, 7.509, 12.718], [2.95, 0.806, 16.398], [4.617, 9.996, 6.293], [5.6, 1.878, 5.779], [1.66, 4.864, 8.559], [2.139, 3.711, 7.527], [2.426, 8.373, 10.658], [8.038, 8.329, 12.096], [8.172, 3.566, 13.942], [2.48, 9.232, 9.302], [7.954, 4.515, 6.037], [5.716, 6.273, 10.861], [3.749, 8.804, 8.474], [10.024, 2.492, 7.458], [2.183, 3.877, 5.906], [6.547, 2.884, 10.034], [4.959, 3.397, 7.852], [10.312, 9.839, 12.184], [9.784, 3.413, 11.523], [3.728, 3.622, 5.476], [8.817, 10.15, 6.173], [9.662, 0.844, 5.441], [1.021, 2.878, 5.311], [1.15, 9.013, 8.471], [8.378, 2.169, 14.753], [6.396, 6.554, 9.431], [2.187, 6.271, 7.964], [0.348, 4.317, 12.357], [3.438, 0.975, 10.717], [5.723, 0.973, 8.251], [9.725, 8.402, 10.076], [2.548, 0.316, 9.581], [6.803, 7.678, 8.324], [1.872, 5.429, 5.498], [10.202, 9.527, 8.955], [5.679, 7.827, 7.155], [2.653, 1.16, 12.138], [5.149, 3.364, 6.224], [10.038, 2.383, 5.83], [9.385, 9.998, 7.674], [8.171, 4.303, 7.652], [5.798, 0.552, 6.669], [4.142, 2.274, 10.093], [9.48, 3.697, 8.4], [8.848, 3.365, 5.291], [10.525, 1.977, 11.842], [4.233, 8.568, 6.96], [9.579, 8.365, 11.726], [9.365, 3.354, 9.981], [7.244, 10.468, 6.29], [8.555, 5.945, 5.52], [9.135, 7.288, 6.24], [2.723, 6.315, 12.191], [5.433, 2.397, 9.029], [8.223, 7.359, 7.598], [0.26, 7.228, 6.417], [1.817, 6.752, 6.453], [8.934, 8.699, 5.438], [9.781, 0.627, 11.302], [0.682, 1.933, 22.969], [4.201, 5.346, 19.24], [3.276, 3.684, 21.884], [10.253, 9.167, 19.251], [8.524, 7.184, 21.861], [3.506, 3.558, 19.717], [2.16, 5.432, 21.589], [9.217, 7.246, 19.593], [7.405, 5.434, 21.576], [2.0, 7.206, 17.063], [4.647, 3.688, 23.358], [7.089, 10.678, 23.394], [5.941, 1.932, 22.98], [8.69, 10.646, 19.848], [3.277, 7.185, 21.881], [7.18, 3.412, 18.352], [8.522, 10.683, 21.86], [1.833, 3.681, 23.405], [9.193, 9.629, 17.59], [3.319, 3.77, 12.425], [1.429, 8.323, 18.529], [5.942, 5.433, 22.978], [9.891, 3.683, 23.336], [0.686, 5.431, 22.971], [0.698, 0.42, 19.293], [5.238, 9.762, 14.567], [8.906, 4.86, 14.605], [4.686, 1.94, 21.399], [4.687, 8.934, 21.397], [7.09, 7.184, 23.392], [1.832, 7.184, 23.398], [3.415, 10.654, 19.783], [7.406, 8.933, 21.573], [9.934, 1.937, 21.379], [8.399, 4.91, 17.569], [3.588, 7.176, 19.761], [9.934, 8.937, 21.381], [3.916, 8.066, 17.158], [0.573, 0.857, 14.268], [5.943, 8.931, 22.976], [5.614, 8.977, 16.308], [7.09, 3.685, 23.394], [0.685, 8.934, 22.969], [8.66, 3.686, 19.784], [3.275, 10.687, 21.88], [4.646, 10.687, 23.352], [6.537, 7.396, 15.874], [1.831, 10.684, 23.402], [4.074, 8.939, 19.015], [0.666, 3.842, 19.124], [4.195, 0.262, 13.294], [6.096, 1.668, 18.892], [9.892, 7.185, 23.335], [4.646, 7.185, 23.357], [4.237, 10.716, 17.279], [4.15, 1.779, 19.021], [2.903, 2.226, 17.36], [1.528, 3.891, 17.163], [5.988, 9.156, 18.499], [9.726, 5.402, 19.018], [8.523, 3.684, 21.861], [10.15, 2.044, 19.204], [2.158, 1.936, 21.586], [9.934, 5.432, 21.383], [5.977, 4.983, 18.74], [2.161, 8.937, 21.588], [4.684, 5.438, 21.398], [0.521, 5.779, 17.431], [9.89, 10.689, 23.334], [7.405, 1.933, 21.583], [1.45, 4.066, 15.161], [7.462, 10.58, 18.303], [7.027, 5.363, 15.871], [6.557, 5.533, 11.969], [1.626, 2.576, 13.457], [8.38, 3.449, 12.341], [9.774, 0.847, 16.038], [8.496, 1.844, 17.882], [7.012, 10.572, 16.333], [5.599, 1.594, 13.1], [1.148, 9.289, 13.958], [6.205, 3.334, 16.632], [5.812, 3.506, 11.91], [3.061, 5.373, 17.549], [1.229, 7.541, 15.271], [0.32, 2.313, 17.17], [6.233, 1.777, 15.183], [3.423, 1.378, 14.898], [1.816, 10.193, 16.212], [4.917, 7.647, 11.435], [0.38, 5.78, 14.07], [6.738, 9.721, 11.034]]}, "notes_on_the_results": {"known_limit": "Where our DFT code holds a lanthanide's 4f shell in the core, it uses pslibrary's PAW files with an added f projector. That projector was set by agreement with VASP, so a repeat in VASP isn't wholly independent. "}, "run_times": ["melt and quench of 2 cells with the learned potential PET-MAD, 64 runs (164 atoms): 3,252 to 5,712 s each on 4 vCPUs (AMD EPYC, Intel Xeon).", "r²SCAN relaxation in VASP, 128 runs (164 atoms): 1,380 to 11,804 s each on 16 vCPUs (AMD EPYC, Intel Xeon).", "HSE06 single point in VASP, 4 runs (164 atoms): 1,364 to 2,276 s each on 16 vCPUs (AMD EPYC)."]}